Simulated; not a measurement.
{"formula": "CuMnS2", "space_group": "R3m", "property": "magnetic ground state among collinear orders", "method": {"name": "r²SCAN", "program": "dft", "known_error": "On metals of V to Ni other than oxides and halides in our tests, it told rightly whether a magnet has a net moment or is an antiferromagnet in 82 of 96, made strong magnets' net moments 14% too large on average, and gave moments to 13 of 22 that have no magnetic order. Its competing phases and elements may have used any of our builds. Put on one zero, their energies agreed within 0.13 meV per atom in nine of ten, but about one magnetic run in fifty ended in another state."}, "notes": ["The moments are spins alone, and a site's is that within a sphere whose radius is about 0.4 of its atom's shortest bond.", "A label such as S1 counts that element's sites, in the structure's order.", "Another structure of this formula, one from OQMD in space group I-42d, lies 16 meV per atom below the crystal.", "Plain r²SCAN's moments in the antiferromagnetic metals that we tested were about right where the measured ones are large, but 1 to 2 μB too high where those are about 2 μB or less. Plain r²SCAN also gives moments, small or large, to many metals that have no magnetic order.", "Without a U, r²SCAN can turn an insulating sulfide or selenide with moments into a metal, as r²SCAN did GaV₄S₈ in our tests, though most such metals had no gap in HSE06 either."], "caution": "Some of these results are doubtful; see the notes after them.", "values": {"magnetic_order": "antiferromagnetic", "kind_of_order_is_decided_in_this_method": true, "net_moment_μB_per_formula_unit": 0.0, "site_moments_μB": {"Cu": [0.11, -0.11], "Mn": [3.87, -3.87], "S1": [0.08, -0.08], "S2": [0.03, -0.03]}, "list_of_orders": [{"order": "the ground state's order (spins opposed in 2/3 of the Mn–Mn pairs at 3.79 Å, 2/3 at 6.50 Å and 2/3 at 6.56 Å)", "energy_meV_per_magnetic_atom": -7.6}, {"order": "parallel spins", "energy_meV_per_magnetic_atom": 0}, {"order": "spins opposed in 1/3 of the Mn–Mn pairs at 3.79 Å, 1/6 at 6.50 Å and 2/3 at 6.56 Å", "energy_meV_per_magnetic_atom": 7.8}, {"order": "spins opposed in 2/3 of the Mn–Mn pairs at 3.79 Å, 2/3 at 6.50 Å and 1/3 at 6.56 Å", "energy_meV_per_magnetic_atom": 11.9}]}, "structure": {"cell": {"a": 3.763, "c": 18.498}, "sites": [["Cu", "3a", 0, 0, 0], ["Mn", "3a", 0, 0, 0.4931], ["S", "3a", 0, 0, 0.3675], ["S", "3a", 0, 0, 0.875]], "relaxed_in": "r²SCAN", "starting_structure": "a calculated one from the Alexandria database"}, "ground_state": {"method": "r²SCAN", "program": "dft", "energy_above_hull_meV_per_atom": 30}, "notes_on_the_results": {"notes": ["By their coarse meshes of k-points, the list's energies can be several meV off.", "Spins are opposed in 2/3 of the Mn–Mn pairs at 3.76 Å. The spins form alternating (012) layers, 3.1 Å apart.", "This is the lowest state found from seven collinear starts. The list's distances and energies, per Mn, are from rougher runs with fewer k-points, on the structure relaxed from parallel spins. With the two compared states relaxed and with the full k-points, this state lies 12.6 meV per Mn below parallel spins. The list leaves out further states, from +28 up.", "In its magnetic order, a distortion strains the crystal by up to 0.4% and shifts atoms by up to 0.01 Å, which is averaged out in the structure that is given."]}}